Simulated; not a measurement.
{"formula": "Sc2RhAu", "space_group": "P4/mmm", "property": "Bader charges", "method": {"name": "r²SCAN, with Bader's analysis of the density", "program": "our DFT code", "known_error": "In our tests on over 100 crystals, our DFT code's and VASP's mean charges of an element differed by 0.01 e in the median, and by about 0.3 e at most, in perchlorates, where our DFT code's match a calculation with all the electrons."}, "notes": ["A Bader charge is not an oxidation state: in a salt it's usually smaller, and in an alloy it also counts how the atoms share the space.", "Our own script averages the atoms' charges, and gives any maximum of the density on a bond between two like atoms of a non-metal or metalloid to those atoms.", "Electrons between the atoms, as in an electride, count as an atom's unless the density has a maximum there.", "The values leave out spin–orbit coupling."], "values": {"mean_charges_e": {"Sc": 1.62, "Rh": -1.59, "Au": -1.65}, "mean_basin_volumes_Å3": {"Sc": 10.6, "Rh": 24.9, "Au": 26.0}}, "structure": {"cell": {"a": 4.697, "c": 3.263}, "sites": [["Sc", "2e", 0, 0.5, 0.5], ["Rh", "1a", 0, 0, 0], ["Au", "1c", 0.5, 0.5, 0]], "relaxed_in": "r²SCAN", "starting_structure": "a calculated one from the Alexandria database"}, "ground_state": {"method": "r²SCAN", "program": "our DFT code", "energy_above_hull_meV_per_atom": 63, "magnetic_order": "none"}, "run_times": {"this_property": ["Our DFT code, r²SCAN single point with Bader charges (4 atoms, 2,744 k-points): 18 s on 4 vCPUs (Intel Xeon)."]}}